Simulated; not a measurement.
{"formula": "FrZnMnF6", "space_group": "Imma", "property": "magnetic ordering temperature, exchange couplings and magnons", "method": {"name": "r²SCAN+U (U = 1.7 eV on Mn) fit to collinear orders' energies, with a classical Monte Carlo", "program": "The DFT code and UppASD 6.0.2", "known_error": "On oxides and fluorides with a U it was mostly too low, and came within a quarter of the measured ordering temperature for 7 of 9 in our first test but only 1 of 11 in a second, where it gave 0.1 to 2 times the measured one, and it was far too high for a ferromagnetic iodide."}, "notes": ["The couplings are from the energies of collinear orders, with the relaxed crystal held. 14 runs were made, in cells of up to 36 atoms. The k-meshes have 18 to 45 points.", "The magnons are from linear spin-wave theory without anisotropy.", "The Curie–Weiss temperature is much rougher than an ordering temperature, and can have the wrong sign where couplings compete.", "A coupling's neighbours are the number of such pairs that an atom of its first site has, on average.", "With the same couplings, quantum spins S would have mean-field and Curie–Weiss temperatures (S + 1)/S times as large as these classical ones.", "With a U the couplings and magnons may still be too strong. Classical spins order too low, which can hide that in the temperature.", "The values leave out spin–orbit coupling.", "The remaining notes are on the crystal's structure and ground state.", "Nearly all the compounds of Fr from which the hull is built are copies of like elements' compounds, so a missing competing phase is likelier than usual.", "In our tests on five chlorides and bromides, the gap in r²SCAN with a U was up to 1.5 eV too narrow. We have tested no fluoride, whose gap may be several eV too narrow.", "r²SCAN+U can choose the wrong magnetic order, or give one to a crystal that really has none."], "structure": {"cell": {"a": 7.195, "b": 7.709, "c": 10.321}, "sites": [["Fr", "4e", 0, 0.25, 0.6215], ["Zn", "4c", 0.25, 0.25, 0.25], ["Mn", "4a", 0, 0, 0], ["F", "4e", 0, 0.25, 0.3214], ["F", "4e", 0, 0.25, 0.9233], ["F", "16j", 0.1862, 0.0576, 0.1192]], "relaxed_in": "r²SCAN+U (U = 1.7 eV on Mn)", "starting_structure": "a guess, made by putting other elements into a known structure and scaling its cell"}, "values": {"neel_temperature_K": 25, "mean_field_temperature_K": 94, "curie_weiss_temperature_K": -88, "model_keeps_the_order": true, "magnon_bandwidth_meV": 13, "fastest_magnon_speed_km_per_s": 6.8, "slowest_magnon_speed_km_per_s": 1.3, "mean_spins_with_what_they_induce_μB": {"Mn": 4.0}, "chief_couplings": [{"pair": "Mn–Mn", "distance_Å": 3.85, "neighbours": 2, "spins": "opposed", "J_meV": -11.7}, {"pair": "Mn–Mn", "distance_Å": 6.29, "neighbours": 4, "spins": "parallel", "J_meV": 0.23}, {"pair": "Mn–Mn", "distance_Å": 7.38, "neighbours": 4, "spins": "opposed", "J_meV": -0.01}, {"pair": "Mn–Mn", "distance_Å": 7.71, "neighbours": 2, "spins": "parallel", "J_meV": -0.06}]}, "ground_state": {"method": "r²SCAN+U", "program": "dft", "energy_above_hull_meV_per_atom": 0, "magnetic_order": "antiferromagnetic"}, "notes_on_the_results": {"notes": ["They are fitted to E = −Σ J e·e over pairs of unit vectors, so a positive J favours parallel spins. There are 6 couplings, out to 7.7 Å, which take in those of longer bonds. Of the couplings, 2 are too small to tell from none, and taken as none. The fit misses the energies by 0.02 meV per spin, where those energies span 24 meV per spin.", "All of one atom's couplings add up to: Mn +24.2 meV. In such a sum each counts as positive where it favours this order. In the model, parallel spins lie 23 meV per spin above this order, with the structure held.", "In the model this order is stable against every small turn, so no spiral, canting or other order lies lower."]}, "run_times": {"this_property": ["r²SCAN+U single point, 12 runs (36 atoms, spin-polarised): from 26 s to 83 s (both of those: 18 k-points) on 16 vCPUs (Intel Xeon), summing to 11 min.", "r²SCAN+U single point, 2 runs (18 atoms, 45 k-points, spin-polarised): 83 to 95 s each on 4 vCPUs (Intel Xeon).", "UppASD, classical Heisenberg Monte Carlo temperature scan with the model's ground state and spin waves (4 spins and 24 couplings per cell, supercells of some thousands of spins): 22 s on 16 vCPUs (AMD EPYC).", "Together these used 3.1 vCPU-hours."]}}